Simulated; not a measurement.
{"formula": "SrAu2GeSe2S2", "space_group": "C2", "property": "spin–orbit splittings at the band edges", "method": {"name": "r²SCAN with spin–orbit coupling", "program": "dft", "known_error": "In our tests on 11 semiconductors with no atom heavier than tellurium, r²SCAN's split-off energies were typically 5% under the measured ones (in Carrier and Wei, arXiv:cond-mat/0403409), while its gaps are usually too narrow, and its spin splittings have had only one test against measurement (Sakano et al., arXiv:1205.3005)."}, "notes": ["The bands, and so the gap, were made self-consistent with spin–orbit coupling, with no atom moved.", "Coordinates of k are in the reciprocal axes of the conventional cell."], "caution": "The crystal's structure or ground state is in some doubt; see the notes after the results.", "values": {"r²SCAN_gap_without_the_coupling_eV": 1.03, "r²SCAN_gap_with_the_coupling_eV": 0.97, "valence_top_at": "near k = (1.07, 0, −0.08)", "conduction_bottom_at": "near k = (0.02, 0, −0.01)", "valence_spin_splitting_meV": 33, "valence_spin_splitting_coefficient_α_eV_Å": 0.26, "conduction_spin_splitting_meV": 6, "conduction_spin_splitting_coefficient_α_eV_Å": 0.27}, "structure": {"cell": {"a": 10.358, "b": 7.616, "c": 6.485, "beta": 128.1}, "sites": [["Sr", "2a", 0, 0, 0], ["Au", "2b", 0, 0.3077, 0.5], ["Au", "2b", 0, 0.694, 0.5], ["Ge", "2a", 0, 0.5133, 0], ["Se", "4c", 0.1757, 0.3285, 0.9761], ["S", "4c", 0.1581, 0.6838, 0.3571]], "relaxed_in": "r²SCAN+rVV10", "starting_structure": "a calculated one from the Open Quantum Materials Database"}, "ground_state": {"method": "r²SCAN+rVV10", "program": "dft", "energy_above_hull_meV_per_atom": 55, "magnetic_order": "none"}, "notes_on_the_results": {"notes": ["Without the coupling, neither edge is a threefold level that lies clear of the other bands, so no split-off energy is given.", "Spins at the valence edge: the band's two branches lie 33 meV apart. The edge lies 0.076 Å⁻¹ from the zone-boundary point k = (1, 0, 0), where time reversal makes them meet, and 8.1 meV higher than the band there. Near that point they part by 2αk, with a linear coefficient α of 0.26 eV Å roughly along [1 0 2] and 0.18 across it. The spins point towards the point or away from it, in a radial pattern, one way where k lies roughly along [1 0 1] and the other way where it lies across that. Their component along any one axis makes up at most 51% of their squared length, with each direction of k weighted by its splitting squared. Rashba's pattern makes up 3% of the spins' squared length, with the same weights.", "Spins at the conduction edge: the band's two branches lie 5.7 meV apart. The edge lies 0.011 Å⁻¹ from Γ, where time reversal makes them meet, and 1.2 meV lower than the band there. Near Γ they part by 2αk, with a linear coefficient α of 0.27 eV Å roughly along [1 0 −3], 0.12 roughly along [2 0 3], and 0.07 at right angles to both. The spins point towards the point or away from it, in a radial pattern, one way where k lies along [0 0 1] and the other way where it lies across that. Their component along any one axis makes up at most 80% of their squared length, with each direction of k weighted by its splitting squared. Rashba's pattern makes up 5% of the spins' squared length, with the same weights.", "The remaining notes are on the crystal's structure and ground state.", "At its size, the gap in r²SCAN+rVV10 is typically 20 to 40% too narrow, by our tests, and can be under half the real one."]}, "run_times": {"this_property": ["r²SCAN single point, 2 runs (8 atoms): 11 s (45 k-points) and 25 s (192 k-points) on 4 vCPUs (AMD EPYC).", "r²SCAN single point with band energies, 2 runs (8 atoms, 45 k-points): 7 s (bands at 10 k-points) and 21 s (bands at 78 k-points) on 4 vCPUs (AMD EPYC).", "r²SCAN+SOC single point with band energies (8 atoms, 45 k-points, with a search for the band edges over many further k-points): 44 s on 16 vCPUs (AMD EPYC).", "Together these used 16 vCPU-minutes."]}}